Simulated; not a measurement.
{"formula": "Ba2CaTeO6", "space_group": "Fm-3m", "property": "large polarons", "method": {"name": "r²SCAN, by Fröhlich's model and Feynman's solution of it, from the band masses, the Born charges and the vibrations at Γ", "program": "dft", "known_error": "In our tests on six simple semiconductors and halides, the electrons' coupling lay within 20% of the value that follows from measurements in five (listed by Devreese, arXiv:cond-mat/0004497) and was half of it in CuCl (whose measured phonon we took from memory), and holes, edges of d or f bands and compounds of Pb, Bi or Po weren't tested."}, "notes": ["Spin–orbit coupling is left out. Where the edge is made of the p, d or f levels of Te, it can change a mass severalfold, and the other values change with the mass.", "Masses are in electron masses, at the polar phonons' energy from each band edge, and α is the Fröhlich coupling. The model leaves out short-range forces, which can trap a carrier whatever its α.", "The remaining notes are on the crystal's structure and ground state.", "The gap in r²SCAN is typically 20 to 30% too narrow, by our tests."], "caution": "Some of these results are doubtful; see the notes after them.", "structure": {"cell": {"a": 8.409}, "sites": [["Ba", "8c", 0.25, 0.25, 0.25], ["Ca", "4a", 0, 0, 0], ["Te", "4b", 0.5, 0.5, 0.5], ["O", "24e", 0.2705, 0, 0]], "relaxed_in": "r²SCAN", "starting_structure": "a calculated one from the Materials Project"}, "values": {"electron_frohlich_coupling": 2.52, "electron_polaron_binding_meV": 133, "electron_polaron_mass_m_e": 0.8, "hole_frohlich_coupling": 5.48, "hole_polaron_binding_meV": 305, "hole_polaron_mass_m_e": null, "mean_longitudinal_polar_phonon_meV": 51}, "ground_state": {"method": "r²SCAN", "program": "dft", "energy_above_hull_meV_per_atom": 0, "magnetic_order": "none"}, "notes_on_the_results": {"notes": ["ε∞ is 3.68 and ε₀ is 17.1, and 1/ε∞ − 1/ε₀, as a mean over directions, is 0.213. The longitudinal polar modes that screen most lie between 19 and 91 meV. One mean stands for them only roughly.", "Electrons, at Γ: the conductivity mass is 0.49, and α uses ⟨√m⟩² = 0.49. Summed over the polar modes, α is 2.52, and with a mean phonon of 51 meV the length √(ħ/2mω) is 12.4 Å. The polaron is bound by 133 meV, and its mass is 0.80.", "Holes, at Γ: the conductivity mass is 2.3, and α uses ⟨√m⟩² = 2.3, over 3 bands. Summed over the polar modes, α is 5.48, and with a mean phonon of 51 meV the length √(ħ/2mω) is 5.7 Å. The polaron is bound by 305 meV, and its mass is 14. With the band's anisotropy, the coupling is taken to add to the polaron's mass as α = 5.83 would in a round band. The bands' mixing, which is left out, would make the polaron heavier. By direction and band, the masses run from about 1.1 to 17 or more, so one mass stands for them only roughly. The polaron's mass counts as no value, since at so strong a coupling it rises steeply with any error in α, and the carrier may trap itself."]}, "run_times": {"this_property": ["r²SCAN DFPT Γ-point phonons, permittivity and Born charges with their ground state (10 atoms, 4×4×4 k-mesh, 4×4×4 k-mesh for the density and further k-points of its own for the field's response): 63 s on 4 vCPUs (Intel Xeon Platinum 8488C).", "r²SCAN single point with band energies (10 atoms, 4×4×4 k-mesh, bands at 49 k-points): 8 s on 4 vCPUs (AMD EPYC).", "Together these used 4.7 vCPU-minutes."]}}